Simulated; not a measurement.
{"formula": "Cs5AuBr4", "space_group": "I4/mmm", "property": "phonon spectrum", "method": {"name": "harmonic phonons by finite displacements in r²SCAN+rVV10", "program": "The DFT code for the forces and phonopy 4.13 for the interpolation, with our own scripts for the force constants and sums", "known_error": "In our tests of r²SCAN on insulators without moments, the highest optical frequency at Γ, without any longitudinal shift, was typically 1.3% from the measured one (91 crystals) and the entropy at 298 K 1.2% (62), with nine in ten within about 6 and 4%, but one soft polar mode was 30% too low."}, "notes": ["The force constants are from frozen waves at 4 distinct wavevectors, on a superlattice that is at least 10 Å across.", "The LO–TO splitting is from Born charges and ε∞ found by perturbation theory with r²SCAN.", "The optical frequencies at Γ are without the shift of the longitudinal modes.", "The sums over the modes are given whether or not the crystal survives to each temperature, and leave out anharmonicity and thermal expansion.", "An instability between the calculated wavevectors could be missed, as could a weak one to a uniform strain.", "The Debye temperature is that of a Debye spectrum with the same mean frequency, and can lie far from the usual one, which rests on the sound waves.", "The dispersion's lines are in the reciprocal axes of the conventional cell, and run from Γ up to the wave that doubles the primitive cell. A point with * is interpolated, which is least sure for the lowest branches, and can make a real mode imaginary. At ζ = 0 the longitudinal modes have their shift for that direction.", "Wavevectors q are in the reciprocal axes of the conventional cell.", "The values leave out spin–orbit coupling.", "The remaining notes are on the crystal's structure and ground state.", "In our tests on compounds of Rh, Ir, Pd, Pt or Au with oxygen or a halogen, the gap in r²SCAN+rVV10 was typically 30 to 50% narrower than HSE06's, which may itself be too wide."], "caution": "Some of these results are doubtful; see the notes after them.", "values": {"has_imaginary_modes": null, "highest_frequency_cm-1": 109, "optical_frequencies_at_gamma_cm-1": [11, 11, 12, 12, 17, 17, 19, 19, 40, 50, 51, 53, 59, 59, 66, 82, 82, 82, 82, 83, 83, 83, 83, 84, 84, 90, 96], "highest_longitudinal_frequency_at_gamma_cm-1": 109, "frequencies_at_zone_boundary_cm-1": {"q = (0, 0, 1)": [6, 6, 7, 7, 14, 14, 17, 17, 19, 19, 24, 27, 39, 58, 59, 59, 64, 66, 80, 82, 82, 83, 83, 83, 83, 83, 84, 84, 101, 108], "q = (1/2, 1/2, 0)": [16, 18, 18, 23, 26, 30, 30, 32, 33, 37, 38, 41, 41, 49, 52, 59, 61, 61, 76, 79, 81, 83, 84, 84, 85, 85, 85, 85, 86, 86], "q = (1/2, 0, 1/2)": [26, 30, 38, 39, 42, 44, 48, 51, 52, 52, 52, 52, 55, 61, 66, 67, 69, 70, 70, 70, 70, 72, 74, 75, 80, 81, 85, 87, 87, 89]}, "dispersion_cm-1": {"(ζ, 0, 0)": {"ζ = 0": [0, 0, 0, 11, 11, 12, 12, 17, 17, 19, 19, 40, 50, 51, 53, 59, 61, 66, 82, 82, 82, 83, 83, 83, 83, 84, 84, 90, 96, 108], "ζ = 1/2*": [24, 33, 36, 38, 41, 48, 48, 49, 52, 52, 52, 52, 55, 61, 66, 66, 69, 70, 70, 71, 71, 72, 74, 75, 80, 81, 85, 86, 88, 89], "ζ = 1": [6, 6, 7, 7, 14, 14, 17, 17, 19, 19, 24, 27, 39, 58, 59, 59, 64, 66, 80, 82, 82, 83, 83, 83, 83, 83, 84, 84, 101, 108]}, "(ζ, ζ, 0)": {"ζ = 0": [0, 0, 0, 11, 11, 12, 12, 17, 17, 19, 19, 40, 50, 51, 53, 59, 61, 66, 82, 82, 82, 83, 83, 83, 83, 84, 84, 90, 96, 108], "ζ = 1/4*": [16, 16, 23, 27, 32, 35, 35, 38, 41, 48, 48, 53, 55, 59, 60, 61, 61, 64, 70, 71, 73, 82, 83, 83, 86, 86, 86, 86, 87, 88], "ζ = 1/2": [16, 18, 18, 23, 26, 30, 30, 32, 33, 37, 38, 41, 41, 49, 52, 59, 61, 61, 76, 79, 81, 83, 84, 84, 85, 85, 85, 85, 86, 86]}, "(0, 0, ζ)": {"ζ = 0": [0, 0, 0, 11, 11, 12, 12, 17, 17, 19, 19, 40, 50, 51, 53, 59, 59, 67, 82, 82, 82, 83, 83, 83, 83, 84, 84, 90, 96, 109], "ζ = 1/2*": [3, 3, 9, 9, 13, 14, 14, 17, 17, 19, 19, 36, 43, 54, 59, 59, 61, 66, 81, 82, 82, 83, 83, 83, 83, 84, 84, 86, 99, 109], "ζ = 1": [6, 6, 7, 7, 14, 14, 17, 17, 19, 19, 24, 27, 39, 58, 59, 59, 64, 66, 80, 82, 82, 83, 83, 83, 83, 83, 84, 84, 101, 108]}}, "density_of_states": {"bin_width_cm-1": 10, "percent_of_modes": [0, 4, 9, 13, 12, 12, 9, 14, 22, 3, 1]}, "mean_frequency_cm-1": 58, "mean_frequency_by_element_cm-1": {"Cs": 54, "Au": 37, "Br": 69}, "debye_temperature_of_the_mean_frequency_K": 112, "widest_gap_cm-1": 0, "zero_point_energy_meV_per_atom": 10.9, "vibrational_free_energy_meV_per_atom": {"50 K": 7, "100 K": -6, "200 K": -49, "298 K": -105, "600 K": -320, "1000 K": -665}, "vibrational_entropy_J_per_K_mol_atoms": {"50 K": 17.4, "100 K": 32.5, "200 K": 49.2, "298 K": 59.0, "600 K": 76.4, "1000 K": 89.1}, "isochoric_heat_capacity_J_per_K_mol_atoms": {"50 K": 19.5, "100 K": 23.3, "200 K": 24.5, "298 K": 24.8, "600 K": 24.9, "1000 K": 24.9}, "isochoric_specific_heat_at_298_K_J_per_g_K": 0.21, "mean_on_site_force_constant_N_per_m": {"Cs": 26, "Au": 18, "Br": 25}, "rms_displacement_along_one_axis_at_298_K_Å": null, "rms_displacement_along_one_axis_at_0_K_Å": null, "rms_displacement_by_axis_at_298_K_Å": null}, "structure": {"cell": {"a": 5.096, "c": 36.034}, "sites": [["Cs", "2a", 0, 0, 0], ["Cs", "4e", 0, 0, 0.1999], ["Cs", "4e", 0, 0, 0.4004], ["Au", "2b", 0, 0, 0.5], ["Br", "4e", 0, 0, 0.0998], ["Br", "4e", 0, 0, 0.3002]], "relaxed_in": "r²SCAN+rVV10", "starting_structure": "a calculated one from the Alexandria database"}, "ground_state": {"method": "r²SCAN+rVV10", "program": "dft", "energy_above_hull_meV_per_atom": 56, "magnetic_order": "none"}, "notes_on_the_results": {"notes": ["The mode of 6 cm⁻¹ at the zone-boundary point q = (0, 0, 1) is within the calculation's noise of zero, and so might be imaginary.", "The zone's boundary is listed only where a wave doubles the cell. The softest mode there has 49% of its kinetic energy on Cs, 35% on Au and 16% on Br, and moves the atoms mostly perpendicular to c.", "The spectrum has no gap wider than 6 cm⁻¹.", "A mode at Γ or on the zone's boundary is too soft, beside the calculation's noise, to be sure of its frequency or that it's real, so the displacements are unsettled and may be far off, and the sums at 50 to 200 K are less sure than the rest."]}, "run_times": {"this_property": ["r²SCAN+rVV10 single point (10 atoms, 72 k-points): 12 s on 4 vCPUs (Intel Xeon).", "r²SCAN+rVV10 single point, 34 runs: from 6 s (10 atoms, 72 k-points) to 50 s (20 atoms, 36 k-points) on 16 vCPUs, summing to 14 min.", "r²SCAN DFPT permittivity and Born charges with their ground state (10 atoms, 49 k-points, further k-points of its own for the field's response): 21 s on 16 vCPUs (Intel Xeon).", "phonopy, phonon spectrum and thermal properties from given force constants (10 atoms): 2 s on 4 vCPUs (AMD EPYC).", "phonopy, phonon density of states from given force constants (10 atoms): 2 s on 4 vCPUs (AMD EPYC).", "phonopy, phonon dispersion from given force constants (10 atoms): 2 s on 4 vCPUs (AMD EPYC).", "Together these used 3.8 vCPU-hours."]}}